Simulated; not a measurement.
{"formula": "Cu4Te5O12Cl4", "space_group": "P4/n", "property": "magnetic ground state among collinear orders", "method": {"name": "r²SCAN+U (U = 3 eV on Cu)", "program": "dft", "known_error": "It can choose the wrong order, or give one to a crystal that really has none, and on three antiferromagnets of divalent Cu in our tests, r²SCAN with a U made the strongest coupling 1.3 to 1.9 times the measured one. Its competing phases and elements may have used any of our builds. Put on one zero, their energies agreed within 0.13 meV per atom in nine of ten, but about one magnetic run in fifty ended in another state."}, "notes": ["The moments are spins alone, and a site's is that within a sphere whose radius is about 0.4 of its atom's shortest bond.", "A label such as O1 counts that element's sites, in the structure's order.", "The values with spin–orbit coupling rest on a further run, with no atom moved and the spins started along c. All the others leave it out.", "In our tests on ten oxides and oxychlorides of divalent Cu, the gap in r²SCAN with a U missed measured ones by 0.4 eV on average, and was from 1.0 too narrow to 0.4 too wide."], "caution": "Some of these results are doubtful; see the notes after them.", "values": {"magnetic_order": "antiferromagnetic", "kind_of_order_is_decided_in_this_method": true, "net_moment_μB_per_formula_unit": 0.0, "site_moments_μB": {"Cu": [0.68, -0.68], "Cl": [0.07, -0.07], "O1": [0.07, -0.07], "O3": [0.11, -0.11]}, "with_spin_orbit": {"sizes_of_spin_moments_μB": {"Cu": 0.68}}, "without_it_on_the_same_k_points": {"sizes_of_spin_moments_μB": {"Cu": 0.68}}, "list_of_orders": [{"order": "the ground state's order (spins opposed in none of the Cu–Cu pairs at 3.14 Å, all at 5.09 Å, none at 5.60 Å and none at 6.26 Å)", "energy_meV_per_magnetic_atom": -3.4}, {"order": "spins opposed in all of the Cu–Cu pairs at 3.14 Å, none at 5.09 Å, none at 5.60 Å and all at 6.26 Å", "energy_meV_per_magnetic_atom": -2.4}, {"order": "spins opposed in none of the Cu–Cu pairs at 3.14 Å, all at 5.09 Å, all at 5.60 Å and all at 6.26 Å", "energy_meV_per_magnetic_atom": -1.8}, {"order": "spins opposed in half of the Cu–Cu pairs at 3.14 Å, half at 5.09 Å, half at 5.60 Å and none at 6.26 Å", "energy_meV_per_magnetic_atom": -1.7}, {"order": "parallel spins", "energy_meV_per_magnetic_atom": 0}]}, "structure": {"origin_choice": 2, "cell": {"a": 11.434, "c": 6.346}, "sites": [["Cu", "8g", 0.0963, 0.7422, 0.1505], ["Te", "2c", 0.25, 0.25, 0.1347], ["Te", "8g", 0.0215, 0.6763, 0.6308], ["Cl", "8g", 0.0542, 0.3842, 0.8341], ["O", "8g", 0.0781, 0.7881, 0.4408], ["O", "8g", 0.0961, 0.214, 0.2708], ["O", "8g", 0.1288, 0.7169, 0.8528]], "relaxed_in": "r²SCAN+U (U = 3 eV on Cu)", "starting_structure": "a calculated one from the Materials Project"}, "ground_state": {"method": "r²SCAN+U", "program": "dft", "energy_above_hull_meV_per_atom": 0}, "notes_on_the_results": {"notes": ["By their coarse meshes of k-points, the list's energies can be several meV off.", "Spins are parallel out to 3.52 Å, and opposed in all of the Cu–Cu pairs at 5.09 Å and in none at 5.60 Å. The spins form (001) layers 1.9 to 4.4 Å apart, two up and two down.", "This is the lowest state found from 28 collinear starts. The list's distances and energies, per Cu, are from rougher runs with fewer k-points, on the structure relaxed from parallel spins. With the full k-points, and relaxed only where that promised a gain, this state lies 3.4 meV per Cu below parallel spins. Relaxing this order promised next to no gain, so its structure is the one to which the parallel start relaxed. The list leaves out further states, from −1.6 up.", "The electrons with a U may settle in several states, and this is the lowest that a search found in this cell."]}}